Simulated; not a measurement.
{"fragment": "Al(hfac)", "formula": "AlC5HO2F6", "abbreviations": {"hfac": "hexafluoroacetylacetonate, C5HO2F6"}, "face": "θ-CuAl₂(001)", "about": "Part of a network of reactions for the thermal atomic layer deposition of CuAl2 on itself. The slab was cut from the crystal at rev-vdW-DF2's lattice (a = 6.044, c = 4.870 Å), and is 7.1 Å thick, with its lowest 55% of atoms held and Al outermost. In rev-vdW-DF2 it had the lowest surface energy of 29 endings of 9 low-index faces that aren't polar, each in its smallest cell, at chemical potentials midway between those of the film's equilibria with its two neighbouring solids. In rev-vdW-DF2's tests of this slab with Cl, CO and an adatom, a finer k-mesh than the energies' moved an energy of adsorption by up to 0.07 eV (5.8%), a wider cell (where the site was the same) by 0.02 eV (1.8%), and more held layers by 0.10 eV (8.0%), where the percentages are of those energies' mean size. The film is taken to be this form of the crystal, though it may grow in another, or be amorphous.", "method": "Plane-wave PAW DFT. rev-vdW-DF2 made the structures and vibrations, from starts that learned potentials proposed, and r²SCAN+rVV10, optB88-vdW and RPBE are single points on those structures. optB88-vdW is close kin to rev-vdW-DF2, so their agreement shows little, and RPBE has no dispersion, so it binds large fragments too weakly. A star marks what is adsorbed. Each fragment is alone in its cell on a clean face, where a film that grows is crowded and rough. Energies are electronic, with no zero-point energy unless they say so. The slab is Al80Cu30, with its lowest 60 atoms held, in a cell of 1.83 nm² by 25 Å, with a dipole correction. Its k-mesh is 2×2 shifted for structures and 3×3 for energies, which are extrapolated from a Gaussian smearing of 0.2 eV. Each energy had a search for lower electronic states. rev-vdW-DF2's also tested for a magnet, and the other methods have spin only where it found one. Free molecules and solids were relaxed in rev-vdW-DF2 too, in cells and meshes of their own, and each method has one cutoff for them and the slab. Atoms count as bonded within 1.22 times the sum of their covalent radii plus 0.1 Å, and hollows of different stacking aren't told apart. Wavenumbers are with the slab held still, so by the reduced mass the stretch of a bond to one of its atoms is too low, by up to about half where that atom is much the lighter.", "search": "The learned potential PET-MAD relaxed 112 starts, which were made by docking it at random sites. It then tried 96 changes to the lowest. Another learned potential relaxed 144 more starts. DFT relaxed 4 of the proposed structures.", "known_errors": ["Against 9 binding energies of H, O and small molecules on Ru, Rh and Ir, derived from measurements, the mean absolute error was 0.33 eV (29% of the mean size) in rev-vdW-DF2, 0.49 (43%) in r²SCAN+rVV10, 0.33 (29%) in optB88-vdW and 0.29 (25%) in RPBE. In rev-vdW-DF2, all of them were too strong. RPBE's error is mostly that of NH₃ and two alkanes, which it binds too weakly or not at all. In rev-vdW-DF2, 7 differences between them of over 0.2 eV (0.61 on average) were 25% off, and 100% had the right sign. So rev-vdW-DF2 missed our pass mark (0.2 eV and 25%, with differences under 50% off and 85% right in sign). Trends between faces are barely tested. No measured case had a halogen, a precursor or a large ligand, or was on Mo or a compound.", "In all 26 whole reactions that were checked against tabulated enthalpies (of metal halides, carbonyls and RuO₄), all four methods put the way from the gaseous precursor to the film too far uphill, by a mean 1.6 to 1.9 eV a molecule (47% to 57% of the mean size). Their spread doesn't show this error, and how it's shared among the steps is unknown.", "A random 75 early fragments were searched again, about three times as hard and from another seed. In rev-vdW-DF2 that found a state over 0.1 eV lower (3% of a mean formation energy) in 6 of them, by at most 0.8 eV. The larger ones among them had had about 50 to 65 starts on PET-MAD, where later ones have 112."], "first_starts_that_became_something_else_on_PET-MAD": {"Al(CF2C(O)CHC(CF3)O)* + F*": 25, "Al(CF2C(O)CHC(CF)O)* + 3 F*": 2, "Al(CF2C(O)CHC(CF2)O)* + 2 F*": 2, "Al(CF2C(O)CHC(CF3)O)F*": 1, "others": 5}, "formation_energy_eV": {"reaction": "Al(solid) + 2 H2O(g) + 5 CH4(g) + 6 HF(g) → Al(hfac)* + 14.5 H2(g)", "rev-vdW-DF2": 6.97, "r²SCAN+rVV10": 7.55, "optB88-vdW": 6.42, "RPBE": 10.14, "range": "3.72 eV, 48% of their mean size (1.13 eV without RPBE)", "signs": "agree"}, "in_rev-vdW-DF2": {"bonded": "Al to 4 Al and 1 Cu; O to 1 Al (×2); C to 1 Al", "bonds_to_the_slab_Å": {"Al1–Cu(s)": [2.64], "Al1–Al(s)": [2.69, 2.81, 2.93, 3.05], "O2–Al(s)": [1.87], "C3–Al(s)": [2.18], "O7–Al(s)": [1.95]}, "own_bonds_Å": {"Al1–O2": 1.95, "O2–C3": 1.47, "C3–C4": 1.47, "C4–C6": 1.34, "Al1–O7": 1.91, "C6–O7": 1.38, "C6–C8": 1.5, "C8–F9": 1.37, "C8–F10": 1.36, "C8–F11": 1.35, "C3–C12": 1.52, "C12–F13": 1.35, "C12–F14": 1.35, "C12–F15": 1.39}, "bader_charge_e": -1.69, "bader_charges_e": {"Al1": 1.08, "O2": -1.41, "C3": -0.04, "C4": -0.01, "C6": 0.48, "O7": -1.45, "C8": 1.72, "F9": -0.64, "F10": -0.62, "F11": -0.63, "C12": 1.68, "F13": -0.62, "F14": -0.64, "F15": -0.68}, "work_function_eV": {"clean": 4.06, "with_it": 4.3}, "d_band_centre_of_the_bonded_atoms_when_clean_eV": -3.81, "largest_move_of_a_slab_atom_Å": 0.35, "poses_and_their_eV_above_it_on_the_structures_mesh": [["Al to 4 Al and 1 Cu; O to 1 Al (×2); C to 1 Al", 0.0], ["Al to 4 Al and 1 Cu; O to 1 Al; C to 1 Al", 0.05], ["Al to 3 Al; O to 1 Al; C to 1 Al", 0.06]], "structure_Å": "Al1 0.00 0.00 1.69; O2 1.22 -1.53 1.66; C3 0.97 -2.93 2.04; C4 -0.25 -3.11 2.85; H5 -0.26 -3.96 3.54; C6 -1.33 -2.32 2.79; O7 -1.43 -1.25 1.92; C8 -2.54 -2.49 3.66; F9 -3.68 -2.67 2.93; F10 -2.75 -1.39 4.43; F11 -2.42 -3.55 4.49; C12 2.15 -3.36 2.89; F13 2.24 -2.70 4.07; F14 2.09 -4.68 3.17; F15 3.37 -3.13 2.27; Cu(s) -0.21 0.12 -0.94; Al(s) -2.02 1.60 0.06; Al(s) 1.18 1.94 0.25; Al(s) -1.86 -1.57 0.05; Al(s) 1.69 -1.30 -0.14; Al(s) 0.69 -4.06 0.19"}, "run_times": ["a search for a fragment's poses with the learned potential PET-MAD (125 atoms): 984 s on 16 vCPUs (AMD EPYC).", "relaxations with a learned potential, and not DFT (125 atoms): 32 s on one shared H100.", "rev-vdW-DF2 relaxation of a slab, 5 runs (110 to 125 atoms): 31 to 276 s each on 16 vCPUs (AMD EPYC).", "rev-vdW-DF2 single point on a slab, with a search for lower electronic states, 4 runs (110 to 125 atoms): 31 to 314 s each on 16 vCPUs (AMD EPYC).", "r²SCAN+rVV10 single point on a slab, with a search for lower electronic states, 2 runs (110 to 125 atoms): 165 to 224 s each on 16 vCPUs (AMD EPYC).", "optB88-vdW single point on a slab, with a search for lower electronic states, 2 runs (110 to 125 atoms): 66 to 89 s each on 16 vCPUs (AMD EPYC).", "RPBE single point on a slab, with a search for lower electronic states, 2 runs (110 to 125 atoms): 41 to 109 s each on 16 vCPUs (AMD EPYC).", "rev-vdW-DF2 force constants of an adsorbate by finite differences in the DFT code, 3 runs (125 atoms): 709 to 828 s each on 16 vCPUs (AMD EPYC)."]}